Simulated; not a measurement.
{"formula": "Na2H2Te", "space_group": "C2/c", "property": "effective masses", "method": {"name": "r²SCAN without spin–orbit coupling or phonons, as the bare bands' conductivity masses, averaged over each edge's carriers at 300 K", "program": "The DFT code and BoltzTraP2 26.3.1", "known_error": "In our tests against HSE06 with spin–orbit coupling, r²SCAN's mean masses were 8% off for the electrons of 12 semiconductors and 13% off for the holes of nine, which were mostly too light."}, "notes": ["A carrier's mass is the harmonic mean over directions.", "The distance to the next band is the least at one k-point, among the states within 0.1 eV of the edge.", "Spin–orbit coupling on its heavy atoms can change the masses markedly.", "Coordinates of k are in the reciprocal axes of the conventional cell.", "The remaining notes are on the crystal's structure and ground state.", "The gap in r²SCAN is typically 20 to 30% too narrow, by our tests.", "With spin–orbit coupling a gap in r²SCAN is usually too narrow, so it needn't be nearer the real one than the gap without."], "values": {"electron_mass_mₑ": 0.36, "electron_masses_by_direction_mₑ": {"at 2° from the normal to the ab plane": 0.31, "along b": 0.33, "at 2° from a": 0.49}, "electron_density_of_states_mass_mₑ": 0.6, "effective_density_of_conduction_states_at_300_K_per_cm3": 1.2e+19, "conduction_bottom_at": "zone-boundary point k = (1, 0, 0)", "distance_to_the_next_conduction_band_eV": 0.84, "hole_mass_mₑ": 1.7, "hole_masses_by_direction_mₑ": {"at 6° from the normal to the ab plane": 1.2, "along b": 1.9, "at 6° from a": 2.6}, "hole_density_of_states_mass_mₑ": 4.3, "effective_density_of_valence_states_at_300_K_per_cm3": 2.2e+20, "valence_top_at": "Γ", "distance_to_the_next_valence_band_eV": 0.0}, "structure": {"cell": {"a": 9.122, "b": 5.184, "c": 9.042, "beta": 110.47}, "sites": [["Na", "8f", 0.1262, 0.2382, 0.1262], ["H", "8f", 0.2212, 0.3004, 0.4779], ["Te", "4e", 0, 0.735, 0.25]], "relaxed_in": "r²SCAN", "starting_structure": "a calculated one from the Alexandria database"}, "ground_state": {"method": "r²SCAN", "program": "dft", "energy_above_hull_meV_per_atom": 23, "magnetic_order": "none"}, "run_times": {"this_property": ["r²SCAN single point with band energies (10 atoms, 64 k-points, bands at 78 k-points): 12 s on 4 vCPUs (Intel Xeon).", "r²SCAN single point with band energies, 4 runs (10 atoms, 64 k-points): from 7 s (bands at 258 k-points) to 12 s (bands at 320 k-points) on 16 vCPUs, summing to 37 s.", "BoltzTraP2, band interpolation and Boltzmann transport (10 atoms, 6 bands, 596 irreducible k-points): 9 s on 4 vCPUs (AMD EPYC).", "Together these used 11 vCPU-minutes."]}}